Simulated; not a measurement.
{"title": "HF turning NH₂ into NH₃, with a second HF as the proton's relay, on aminated monoclinic HfO₂(001), with 3.8 bridging NH₂ and 3.8 bridging OH per nm²", "sort": "an anion's removal by an acid", "process": "chemical etching, by neutral molecules or atoms in a vacuum, with no ions, light or solvent", "equation": "*Hf + *NH₂ + HF(g) + HF(g) → *Hf–F + HF(g) + NH₃(g)", "notation": "A star marks an atom that is bound to the rest of the solid, a dot a dangling bond, and (g) one molecule or atom in the gas.", "surface": "aminated monoclinic HfO₂(001), with 3.8 bridging NH₂ and 3.8 bridging OH per nm².", "molecules": ["HF, hydrogen fluoride"], "series": [{"series": "A molecule parts over two of the surface's atoms (the etchant: HF; the surface: aminated monoclinic HfO₂(001), with 3.8 bridging NH₂ and 3.8 bridging OH per nm²; the atoms to which its halves are drawn: Hf and NH₂)", "what_changes": "the proton's relay", "here": "HF"}, {"series": "A molecule parts over two of the surface's atoms (the etchant: HF; the proton's relay: HF; the atoms to which its halves are drawn: a cation and NH₂)", "what_changes": "the surface and its site", "here": "aminated monoclinic HfO₂(001), with 3.8 bridging NH₂ and 3.8 bridging OH per nm²; Hf and NH₂"}], "method": {"slab": "The slab was cut from the bulk crystal, with 4 trilayers, of which the lowest is held. NH₃ was split on it, at places that were sought with the learned potential PET-MAD and ranked in r²SCAN+rVV10. Its back has the same ending, which is held too. For this record DFT relaxed all but the 40 held atoms of the slab's 128 (Hf₃₂N₈H₂₄O₆₄), in a periodic cell of 10.18 by 10.37 Å at 90° (1.06 nm²) that is 27.5 Å high.", "dft": "Plane-wave PAW DFT, with a cutoff of 570 eV (around which the plane waves fade out), the Γ point alone, Gaussian smearing of 0.01 eV and a dipole correction. Each gas is one molecule in a box, at the same cutoff. Structures were converged on r²SCAN+rVV10's own forces, to 0.03 eV/Å unless a doubt says otherwise, by our optimiser, in which a learned potential only chooses the next point. Each energy is then a single point with a search for lower electronic states, magnetic ones included. The values in HSE06-D3(BJ), rev-vdW-DF2, RPBE and ωB97M-V are such single points on r²SCAN+rVV10's structures, and not those methods' own minima or saddles. RPBE has no dispersion term, so can put a state that dispersion binds, as it does a large adsorbed molecule, far too high.", "search": "Paths were searched with the potential PET-MAD (PET-MAD-S 1.6, learned from r²SCAN without spin), with D3(BJ) added. From 3 choices of reacting atoms it relaxed 240 poses with the bonds half made, tried to climb from 15 of them to saddles, and drove the bonds from 30 other starts, and found 3 paths, repeats included. The choices were of these sorts: over two bonded atoms; over two atoms that aren't bonded. 2 of the lowest paths were then tried in DFT. A path, or another reaction altogether, may exist. Beside those counts, a second search from 29 new starts, with another learned potential, offered DFT one further path. The lowest product was also sought by a second search, from new starts.", "zero_point_terms": "They are harmonic, from the vibrations of 15 atoms at and around the reacting bonds, with all the others held.", "warnings": "The optimiser's points go through the program's interface for dynamics, which can warn of a trajectory's energy whenever the search jumps to an unrelated structure. A real change of electronic state at a given structure shows against its single point, and is then listed as a doubt."}, "known_errors": ["This sort of step hasn't been checked against measurements. Where 17 saddles from the same search were set against experiments, mostly for small molecules on silicon and metals, r²SCAN+rVV10's energy from the gas was off by 0.38 eV on average (70% of their mean size), and too low in 16.", "In a random 44 steps with a whole barrier, a harder search from another seed moved that by a mean 0.04 eV (3%), and lowered no highest saddle by over 0.05 eV, but in two it found only a barrier 0.3 or 0.5 eV (5 or 48%) higher. Of eight with a partial or stray path, it lowered one by 1.05 eV (75% of those barriers' mean). Of 11 with no barrier, it gave a saddle in one. ", "Energies are electronic ones, extrapolated to no smearing, with no zero-point, thermal or entropy terms and no spin–orbit coupling. They hold for this slab and coverage, and the slab's size wasn't varied for this case."], "reacting_bonds": {"mechanism_searched": "The molecule's F goes to Hf. Its H goes to NH₂, which leaves as NH₃. The proton goes by way of a second HF, which takes it and gives up one of its own.", "where_the_product's_search_began": "over two bonded atoms", "bonds_to_form": ["Hf101–F129", "F131–H130", "N117–H132"], "bonds_to_break": ["F129–H130", "F131–H132"], "bonds_free_to_break_or_stay": ["N117–Hf98", "N117–Hf101"]}, "outcome": "No path for this step was found, so the barrier is unknown. The search ended thus: “A fragment took another site first.” The product is the lowest that a separate search with the potential found, relaxed by DFT. That was the first search's, and a lower one was then found.", "values": [{"quantity": "barrier", "definition": "No path was found.", "eV": null}, {"quantity": "reaction energy", "definition": "The energy of the products apart less that of the reactants apart. It's negative where the step releases energy.", "eV": {"r²SCAN+rVV10": -0.3, "HSE06-D3(BJ)": -0.21, "rev-vdW-DF2": -0.33, "RPBE": -0.81, "ωB97M-V": -0.22}, "agreement": "The slab's 4 methods with dispersion agree on the sign, and span 0.12 eV, or 40% of r²SCAN+rVV10's value. RPBE, without dispersion, has the same sign as r²SCAN+rVV10.", "zero_point_term_to_add_eV": {"r²SCAN+rVV10": 0.0}}, {"quantity": "reaction energy to the lowest product found", "definition": "The same equation's energy, to the lowest product of a separate search over sites and conformers, which a learned potential proposed and DFT relaxed. No path to that product was calculated. This case's series take this value. Its route or site: over two bonded atoms. In it Hf98 is bonded to O115, O93, O106, F129, O83, O89 and O87; Hf101 is bonded to O114, O95, O89, F129, O107 and O88; F129 is bonded to Hf101 and Hf98.", "eV": {"r²SCAN+rVV10": -1.1, "HSE06-D3(BJ)": -0.94, "rev-vdW-DF2": -1.03, "RPBE": -1.26, "ωB97M-V": -1.06}, "agreement": "The slab's 4 methods with dispersion agree on the sign, and span 0.16 eV, or 15% of r²SCAN+rVV10's value. RPBE, without dispersion, has the same sign as r²SCAN+rVV10."}], "states": {"about": "All of these are r²SCAN+rVV10's, unless a key names another method. An atom's number is its place in the cell, and a bonded neighbour is any atom within about 1.3 times the sum of the covalent radii, which at a saddle can be a mere contact. Stiff vibrations are the harmonic ones above 1300 cm⁻¹, of the atoms around the reacting bonds alone. A slab's gap and edges are those of the whole thin slab at its k-points, surface states and underside included, so they aren't the material's own. Where a molecule has no bound empty level, its LUMO is a state of its box. The dipole is the whole cell's, and is positive where its positive end is on top.", "in_order": [{"state": "the surface before the step", "is": "a minimum", "lengths_Å": {"N117–Hf98": 2.3, "N117–Hf101": 2.2}, "stiff_vibrations_per_cm": [1563, 3121, 3499, 3581], "bonded_neighbours_Å": {"Hf98": "O115 2.02, O93 2.05, O106 2.17, O89 2.20, O83 2.22, O87 2.27, N117 2.30", "Hf101": "O114 1.98, O89 2.05, O95 2.06, O107 2.14, O88 2.20, N117 2.20", "N117": "H121 1.01, H126 1.01, Hf101 2.20, Hf98 2.30"}, "bader_charges_e": {"Hf98": 2.7, "Hf101": 2.66, "N117": -1.33}, "gap_eV": {"r²SCAN+rVV10": 4.27, "HSE06-D3(BJ)": 5.37}, "band_edges_from_the_vacuum_eV": {"r²SCAN+rVV10": {"highest_filled": -6.02, "lowest_empty": -1.75}, "HSE06-D3(BJ)": {"highest_filled": -6.7, "lowest_empty": -1.33}}, "dipole_e_Å": -0.01}, {"state": "the first arriving gas", "is": "a molecule of HF", "lengths_Å": {"F129–H130": 0.92}, "stiff_vibrations_per_cm": [4095], "bonded_neighbours_Å": {"F129": "H130 0.92", "H130": "F129 0.92"}, "bader_charges_e": {"F129": -0.72, "H130": 0.72}, "homo_lumo_gap_eV": {"r²SCAN+rVV10": 9.73, "HSE06-D3(BJ)": 10.74}}, {"state": "the second arriving gas", "is": "a molecule of HF", "lengths_Å": {"F131–H132": 0.92}, "stiff_vibrations_per_cm": [4095], "bonded_neighbours_Å": {"F131": "H132 0.92", "H132": "F131 0.92"}, "bader_charges_e": {"F131": -0.72, "H132": 0.72}, "homo_lumo_gap_eV": {"r²SCAN+rVV10": 9.73, "HSE06-D3(BJ)": 10.74}}, {"state": "the surface after the step", "is": "a minimum", "lengths_Å": {"Hf101–F129": 1.98}, "stiff_vibrations_per_cm": [3729], "bonded_neighbours_Å": {"Hf98": "O93 1.99, O115 1.99, O106 2.10, O89 2.13, O83 2.15, O87 2.22", "Hf101": "O95 1.97, O114 1.98, O89 2.15, O107 2.16, O88 2.32, F129 1.98", "F129": "Hf101 1.98"}, "bader_charges_e": {"Hf98": 2.69, "Hf101": 2.69, "F129": -0.76}, "gap_eV": {"r²SCAN+rVV10": 4.25, "HSE06-D3(BJ)": 5.34}, "band_edges_from_the_vacuum_eV": {"r²SCAN+rVV10": {"highest_filled": -6.55, "lowest_empty": -2.3}, "HSE06-D3(BJ)": {"highest_filled": -7.24, "lowest_empty": -1.9}}, "dipole_e_Å": -0.33}, {"state": "the first leaving gas", "is": "a molecule of HF", "lengths_Å": {"F131–H130": 0.92}, "stiff_vibrations_per_cm": [4092], "bonded_neighbours_Å": {"H130": "F131 0.92", "F131": "H130 0.92"}, "bader_charges_e": {"H130": 0.72, "F131": -0.72}, "homo_lumo_gap_eV": {"r²SCAN+rVV10": 9.74, "HSE06-D3(BJ)": 10.74}}, {"state": "the second leaving gas", "is": "a molecule of NH₃", "lengths_Å": {"N117–H132": 1.01}, "stiff_vibrations_per_cm": [1669, 1669, 3475, 3591, 3592], "bonded_neighbours_Å": {"N117": "H121 1.01, H126 1.01, H132 1.01", "H132": "N117 1.01"}, "bader_charges_e": {"N117": -1.05, "H132": 0.35}, "homo_lumo_gap_eV": {"r²SCAN+rVV10": 6.23, "HSE06-D3(BJ)": 6.76}}]}, "structures": {"about": "Positions in Å of the reacting groups and the atoms that hold them, with the vacuum along +z. The minima and saddles are r²SCAN+rVV10's. The slab is periodic in its plane, so two bonded atoms may be printed a cell apart.", "the surface before the step": "O83 5.98 8.65 14.04; O87 7.80 6.46 14.61; O88 7.80 11.65 14.61; O89 8.28 9.12 14.90; O93 4.96 7.00 15.75; O95 10.05 12.19 15.75; Hf98 6.77 7.94 15.99; Hf101 8.84 10.58 16.23; O106 5.61 9.64 16.69; O107 10.70 9.64 16.69; O114 7.40 11.59 17.14; O115 7.40 6.41 17.14; N117 8.07 9.01 17.56; H121 8.74 8.31 17.88; H126 7.55 9.31 18.37", "the surface after the step": "O83 5.98 8.63 13.99; O87 7.78 6.45 14.62; O88 7.85 11.69 14.62; O89 8.24 9.14 15.14; O93 4.95 6.94 15.68; O95 10.11 12.16 15.66; Hf98 6.68 7.91 15.89; Hf101 8.98 10.73 16.40; O106 5.68 9.55 16.75; O107 10.49 9.25 16.87; O114 7.28 11.48 17.08; O115 7.55 6.66 17.18; F129 9.64 11.17 18.21"}, "run_times": ["search for the step's paths with the learned potential PET-MAD and D3(BJ), 2 runs (132 atoms): 4,808 to 4,999 s each on 16 vCPUs (AMD EPYC, Intel Xeon).", "starts for a second search with the learned potential PET-MAD and D3(BJ), 2 runs (132 atoms): 359 to 384 s each on 8 vCPUs (AMD EPYC).", "searches for saddles and their ends with a learned potential, and not DFT, 2 runs (132 atoms): 55 to 65 s each on one shared H100.", "r²SCAN+rVV10 relaxation, with the learned potential PET-MAD choosing the steps, 5 runs (126 to 128 atoms): 49 to 108 s each on 16 vCPUs (AMD EPYC, Intel Xeon, Intel Xeon 6975P-C).", "r²SCAN+rVV10 single point, with a search for lower electronic states, 5 runs (126 to 128 atoms): 123 to 197 s each on 16 vCPUs (AMD EPYC, Intel Xeon, Intel Xeon 6975P-C).", "r²SCAN+rVV10 relaxation of a molecule in the DFT code, with the learned potential PET-MAD choosing the steps, 4 runs (2 to 4 atoms): 11 to 25 s each on 8 vCPUs (AMD EPYC).", "r²SCAN+rVV10 single point of a molecule in the DFT code, with a search for lower electronic states, 4 runs (2 to 4 atoms): 17 to 26 s each on 8 vCPUs (AMD EPYC).", "r²SCAN+rVV10 search for saddles and their ends in the DFT code, with the learned potential PET-MAD choosing the steps, 2 runs (132 atoms): 1,201 to 2,267 s each on 16 vCPUs (AMD EPYC).", "search for the lowest product with the learned potential PET-MAD and D3(BJ), 2 runs (130 to 132 atoms): 288 to 665 s each on 16 vCPUs (AMD EPYC).", "first guesses at the step's saddles with the learned potential PET-MAD and D3(BJ) (130 atoms): 271 s on 16 vCPUs (Intel Xeon).", "relaxations with a learned potential, and not DFT (126 atoms): 26 s on one shared H100.", "checks of the proposed structures with the learned potential PET-MAD and D3(BJ) (130 atoms): 36 s on 8 vCPUs (AMD EPYC).", "relaxations with the learned potential PET-MAD and D3(BJ) (126 atoms): 56 s on 8 vCPUs (AMD EPYC).", "rev-vdW-DF2 single point, with a search for lower electronic states, 3 runs (126 to 128 atoms): 45 to 73 s each on 16 vCPUs (AMD EPYC).", "RPBE single point, with a search for lower electronic states, 3 runs (126 to 128 atoms): 39 to 108 s each on 16 vCPUs (AMD EPYC).", "HSE06-D3(BJ) single point, with a search for lower electronic states, 3 runs (126 to 128 atoms): 17 to 20 s each on one H200.", "ωB97M-V single point, with a search for lower electronic states, 3 runs (126 to 128 atoms): 42 to 45 s each on one H200.", "rev-vdW-DF2 single point of a molecule in the DFT code, with a search for lower electronic states, 3 runs (2 to 4 atoms): 9 to 17 s each on 8 vCPUs (AMD EPYC).", "RPBE single point of a molecule in the DFT code, with a search for lower electronic states, 3 runs (2 to 4 atoms): 6 to 24 s each on 8 vCPUs (AMD EPYC, Intel Xeon).", "HSE06-D3(BJ) single point of a molecule in the DFT code, with a search for lower electronic states, 3 runs (2 to 4 atoms): 10 to 17 s each on 8 vCPUs (AMD EPYC, Intel Xeon).", "ωB97M-V single point of a molecule in the DFT code, with a search for lower electronic states, 3 runs (2 to 4 atoms): 29 to 130 s each on 8 vCPUs (AMD EPYC, Intel Xeon).", "r²SCAN+rVV10 force constants by finite differences in the DFT code, 2 runs (126 to 128 atoms): 542 to 1,118 s each on 16 vCPUs (AMD EPYC, Intel Xeon).", "r²SCAN+rVV10 force constants by finite differences in the DFT code, 3 runs (2 to 4 atoms): 25 to 42 s each on 8 vCPUs (AMD EPYC).", "single points on a second search's paths with the learned potential PET-MAD and D3(BJ) (132 atoms): 166 s on 4 vCPUs (AMD EPYC)."]}